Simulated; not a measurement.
{"formula": "BaZnB2O5", "space_group": "C2", "property": "band gap under pressure", "method": {"name": "r²SCAN, from cells of slightly less and more volume with the shape and atoms relaxed, at 0 K", "program": "dft", "known_error": "In our tests of r²SCAN on nine mostly stiff crystals without moments, the gap's dE/d ln V was on average 1.0 eV from the measured one and its dE/dP 7 meV per GPa, though a soft crystal's error per GPa can be many times that."}, "notes": ["The remaining notes are on the crystal's structure and ground state.", "The gap in r²SCAN is typically 20 to 30% too narrow, by our tests."], "structure": {"cell": {"a": 6.281, "b": 9.171, "c": 4.164, "beta": 99}, "sites": [["Ba", "2a", 0, 0, 0], ["Zn", "2b", 0, 0.4027, 0.5], ["B", "4c", 0.1725, 0.6915, 0.3748], ["O", "2b", 0, 0.7593, 0.5], ["O", "4c", 0.1999, 0.2776, 0.7821], ["O", "4c", 0.2122, 0.5465, 0.4103]], "relaxed_in": "r²SCAN", "starting_structure": "a calculated one, made by putting other elements into a structure from the Materials Project or the Crystallography Open Database and relaxing it with the learned potential PET-OMat"}, "values": {"gap_slope_with_pressure_meV_per_GPa": 62.3, "gap_slope_with_log_volume_eV": -3.42, "least_direct_gap_slope_with_log_volume_eV": -3.52, "hydrostatic_bulk_modulus_GPa": 54.9}, "ground_state": {"method": "r²SCAN", "program": "dft", "energy_above_hull_meV_per_atom": 9, "band_gap_eV": 4.17, "magnetic_order": "none"}, "notes_on_the_results": {"notes": ["With 2% less and more volume (steps of 0.02 in ln V), and the shape and atoms relaxed, the pressure changes by +1.15 and −1.05 GPa, which is a bulk modulus of 54.9 GPa. Each 1% of volume changes a by 0.06%, b by 0.16% and c by 0.76%, and the angles too.", "The r²SCAN gap changes by +69 meV when squeezed and by −68 meV when stretched, so dE/d ln V is −3.42 eV and dE/dP is 62.3 meV per GPa.", "The least direct gap changes by +72 meV when squeezed and by −69 meV when stretched, so its dE/d ln V is −3.52 eV and its dE/dP is 64.2 meV per GPa."]}, "run_times": {"this_property": ["r²SCAN relaxation in a fixed cell, 7 runs (9 atoms, 324 k-points): from 9 s (1 step) to 24 s (4 steps) on 16 vCPUs (AMD EPYC), summing to 2.0 min.", "r²SCAN single point with band energies, 3 runs (9 atoms, 80 k-points): from 15 s (bands at 73 k-points) to 18 s (bands at 93 k-points) on 4 vCPUs (AMD EPYC), summing to 50 s.", "Together these used 36 vCPU-minutes."]}}